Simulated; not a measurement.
{"formula": "Bi3TiO7", "space_group": "C222_1", "property": "magnetic moments under pressure", "method": {"name": "r²SCAN, from cells of slightly less and more volume with the shape and atoms relaxed, at 0 K", "program": "dft", "known_error": "In our tests of r²SCAN on three strongly magnetic metals, the net moment's fall with pressure was within 12% of the measured one in two of them, but three times too small in YFe₂, and in 29 crystals whose d ln m/d ln V was 1 or more, another meta-GGA found no magnetic order in half, and typically differed by a factor of two in the rest."}, "notes": ["The values leave out spin–orbit coupling.", "The remaining notes are on the crystal's structure and ground state.", "Without a U, r²SCAN can turn an insulating oxide or halide with moments into a metal.", "r²SCAN can give a metal moments that are too large, or that the real one lacks, and can choose the wrong order."], "caution": "Some of these results are doubtful; see the notes after them.", "values": {"log_moment_slope_with_log_volume": null, "hydrostatic_bulk_modulus_GPa": 122}, "structure": {"cell": {"a": 7.759, "b": 10.573, "c": 7.514}, "sites": [["Bi", "4a", 0.0512, 0, 0], ["Bi", "8c", 0.2344, 0.2649, 0.7602], ["Ti", "4a", 0.5126, 0, 0], ["O", "4b", 0, 0.1411, 0.25], ["O", "4b", 0, 0.5575, 0.25], ["O", "4b", 0, 0.8559, 0.25], ["O", "8c", 0.17, 0.3685, 0.0464], ["O", "8c", 0.2055, 0.3813, 0.4634]], "relaxed_in": "r²SCAN", "starting_structure": "a calculated one from the Alexandria database"}, "ground_state": {"method": "r²SCAN", "program": "dft", "energy_above_hull_meV_per_atom": 68, "magnetic_order": "ferromagnetic", "kind_of_order_is_decided_in_this_method": false}, "notes_on_the_results": {"notes": ["With 2% less and more volume (steps of 0.02 in ln V), and the shape and atoms relaxed, in the same magnetic order, the pressure changes by +2.65 and −2.22 GPa, which is a bulk modulus of 122 GPa. Each 1% of volume changes a by 0.41%, b by 0.38% and c by 0.21%.", "The moments are too weak for a slope, at 0.035 μB per atom. From the squeezed cell to the stretched one, the integral of the spin density's size is 0.000, 0.035 and 0.076 μB per atom.", "A small strain leads to a lower energy, so the structure may be unstable, and these results are for it with its symmetry kept.", "The remaining notes are on the crystal's structure and ground state.", "The magnetic order is undecided, since the lowest states are too close to rank with confidence.", "The ground state's Fermi level lies about 0.4 eV below a gap of about 2.1 eV, with 2 holes between them for every 22 atoms."]}, "run_times": {"this_property": ["r²SCAN relaxation in a fixed cell, 10 runs (22 atoms, 300 k-points, spin-polarised): from 2.4 min (4 steps) to 3.8 min (6 steps) on 16 vCPUs (AMD EPYC), summing to 32 min."]}}